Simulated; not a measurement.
{"formula": "ReB2", "space_group": "P6_3/mmc", "property": "the elastic constants, and the bulk, shear and Young's moduli", "method": {"name": "small strains, starting from the crystal as relaxed in vdW-DF-cx", "program": "VASP 6.6.1", "run_in": "vdW-DF-cx", "as_run": ["VASP strained the relaxed crystal, in vdW-DF-cx."], "in_general": "The cell is strained slightly along each independent direction, its atoms are relaxed, and the elastic constants are read from the stresses, in the ground state's own method and magnetic order. The moduli are Hill's means for a dense polycrystal at 0 K. They say how a perfect crystal gives at first, and nothing of when it yields or breaks. Our DFT code, VASP or ABINIT gives the forces and stresses, and our own scripts fit the constants to them. Outside our DFT code they also relax the atoms, and they correct VASP's stress for its cutoff."}, "notes": ["VASP strained the relaxed crystal, in vdW-DF-cx."], "structure": {"cell": {"a": 2.9, "c": 7.487}, "sites": [["Re", "2c", "1/3", "2/3", 0.25], ["B", "4f", "1/3", "2/3", 0.5482]], "relaxed_in": "vdW-DF-cx", "starting_structure": "a measured one from the Crystallography Open Database"}, "values": {"bulk_modulus_in_GPa": 347, "shear_modulus_in_GPa": 277, "Young's_modulus_in_GPa": 656}, "notes_on_the_results": {"notes": ["Elastic constants in GPa (atoms relaxed under strains of about 2%, x along a and y in the plane of a and b): C₁₁ = 647, C₁₂ = 166, C₁₃ = 129, C₃₃ = 1030, C₄₄ = 268.", "A polycrystal, by Hill's mean: bulk modulus 347 GPa, shear modulus 277 GPa, Young's modulus 656 GPa, Poisson's ratio 0.18."]}, "run_times": {"this_calculation": ["The learned potential PET-OMat, finite-difference Hessian to precondition DFT's relaxation, 4 runs (6 atoms): 10 to 11 s each on 4 vCPUs (AMD EPYC), summing to 42 s.", "VASP, vdW-DF-cx relaxation in a fixed cell for the elastic constants, 4 runs (6 atoms, 4,761 k-points): from 2.1 min (2 steps) to 10 min (3 steps) on 16 vCPUs, summing to 24 min.", "Together these used 6.4 vCPU-hours."]}}